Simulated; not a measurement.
{"formula": "ZrBrCl2", "space_group": "Amm2", "property": "electric field gradients and quadrupole couplings", "method": {"name": "r²SCAN+rVV10", "program": "dft", "known_error": "In our tests on 74 crystals, 83 quadrupole couplings of various elements lay typically 10% from the measured ones, and within 25% four times in five, though small ones can be far off."}, "notes": ["The gradients are for atoms at rest. Vzz is the tensor's principal value of largest size. A coupling is the size of eQVzz/h, for the isotope's tabulated quadrupole moment Q (Stone, IAEA, INDC(NDS)-0833, 2021). A site's number counts its element's sites in the structure's order."], "caution": "The crystal's structure or ground state is in some doubt; see the notes after the results.", "values": {"sites": {"Zr": {"Vzz_1e21_V_per_m2": -13.7, "asymmetry": 0.04, "isotope": "91Zr", "quadrupole_coupling_size_MHz": 58.2, "highest_NQR_line_MHz": 17.5}, "Br": {"Vzz_1e21_V_per_m2": -8.66, "asymmetry": 0.8, "isotope": "79Br", "quadrupole_coupling_size_MHz": 64.6, "highest_NQR_line_MHz": 35.6}, "Cl1": {"Vzz_1e21_V_per_m2": -3.56, "asymmetry": 0.37, "Vzz_axis": "along b", "isotope": "35Cl", "quadrupole_coupling_size_MHz": 7.04, "highest_NQR_line_MHz": 3.6}, "Cl2": {"Vzz_1e21_V_per_m2": -4.65, "asymmetry": 0.3, "Vzz_axis": "along b", "isotope": "35Cl", "quadrupole_coupling_size_MHz": 9.2, "highest_NQR_line_MHz": 4.67}, "Cl3": {"Vzz_1e21_V_per_m2": -4.92, "asymmetry": 0.24, "Vzz_axis": "at 89° to its shortest bond (to Zr)", "isotope": "35Cl", "quadrupole_coupling_size_MHz": 9.71, "highest_NQR_line_MHz": 4.9}}}, "structure": {"cell": {"a": 6.107, "b": 11.449, "c": 6.439}, "sites": [["Zr", "4c", 0.242, 0, 0], ["Br", "4d", 0, 0.1685, 0.1715], ["Cl", "2a", 0, 0, 0.6805], ["Cl", "2b", 0.5, 0, 0.3137], ["Cl", "4e", 0.5, 0.1521, 0.8381]], "relaxed_in": "r²SCAN+rVV10", "starting_structure": "a calculated one from the Open Quantum Materials Database"}, "ground_state": {"method": "r²SCAN+rVV10", "program": "dft", "energy_above_hull_meV_per_atom": 12, "magnetic_order": "none"}, "notes_on_the_results": {"notes": ["By Löwdin's projections, Cl1's p orbital along the axis of Vzz holds 1.84 electrons, and the two across it 1.77 each on average; Cl2's p orbital along the axis of Vzz holds 1.86 electrons, and the two across it 1.77 each on average; Cl3's p orbital along the axis of Vzz holds 1.86 electrons, and the two across it 1.77 each on average. These counts move charge from anions to cations, so they compare only between sites with like neighbours, and to about 0.03 electron. In our tests an imbalance of under 0.2 electron followed the gradient poorly.", "The remaining notes are on the crystal's structure and ground state.", "In r²SCAN+rVV10, a gap as narrow as this crystal's is often half the real one, or less."]}, "run_times": {"this_property": ["r²SCAN+rVV10 single point with electric field gradients (8 atoms, 180 k-points): 28 s on 4 vCPUs (Intel Xeon).", "r²SCAN+rVV10 single point (8 atoms, 180 k-points): 30 s on 4 vCPUs (Intel Xeon).", "Together these used 3.9 vCPU-minutes."]}}